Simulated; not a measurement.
{"formula": "Mn2Zn5", "space_group": "C2/c", "property": "plasma frequency and Fermi velocity", "method": {"name": "r²SCAN", "program": "The DFT code and BoltzTraP2 26.3.1", "known_error": "In our tests on 28 metals, its plasma frequencies missed the measured ones by 13% in the median and were mostly too high, most of all in the magnets Fe and FeSn, at 1.7 and 2.6 times the measured."}, "notes": ["BoltzTraP2 interpolated the bands from 8227 irreducible k-points. The sums over the Fermi surface are at 300 K, without spin–orbit coupling. The plasma frequency is Drude's, unscreened. All electrons are taken to have one mean free path λ, which isn't calculated. Correlations that make electrons heavier are left out.", "These are the figures of the magnetic order that is given, and can change much with that order.", "The remaining notes are on the crystal's structure and ground state.", "r²SCAN can give a metal moments that are too large, or that the real one lacks, and can choose the wrong order."], "structure": {"cell": {"a": 12.16, "b": 4.64, "c": 7.032, "beta": 94.1}, "sites": [["Mn", "8f", 0.0721, 0.1706, 0.1088], ["Zn", "4e", 0, 0.6741, 0.25], ["Zn", "8f", 0.1417, 0.3296, 0.4629], ["Zn", "8f", 0.2144, 0.1711, 0.8258]], "relaxed_in": "r²SCAN", "starting_structure": "a calculated one from the Alexandria database"}, "values": {"plasma_frequency_eV": 3.08, "rms_fermi_velocity_1e5_m_per_s": 3.65, "resistivity_times_mean_free_path_1e-16_ohm_m2": 20.6, "lowest_plasma_frequency_eV": 2.82, "highest_plasma_frequency_eV": 3.43, "resistivity_times_mean_free_path_along_best_axis_1e-16_ohm_m2": 17.7, "resistivity_times_mean_free_path_along_worst_axis_1e-16_ohm_m2": 24.5}, "ground_state": {"method": "r²SCAN", "program": "dft", "energy_above_hull_meV_per_atom": 41, "magnetic_order": "antiferromagnetic"}, "notes_on_the_results": {"notes": ["The plasma frequency is 3.43 eV at 12° from [10−1], 2.96 along b and 2.82 at 18° from [101], with a root mean square of 3.08. On their own k-mesh, these sums have 0.39 states per eV and atom at the Fermi level.", "The resistivity times λ is 17.7 × 10⁻¹⁶ Ω m² at 13° from [10−1], 20.9 along b and 24.5 at 17° from [101], with a harmonic mean of 20.6."]}, "run_times": {"this_property": ["r²SCAN single point with band energies, 36 runs (28 atoms, 224 k-points, spin-polarised): from 60 s (bands at 64 k-points) to 3.7 min (bands at 320 k-points) on 16 vCPUs (AMD EPYC), summing to 90 min.", "BoltzTraP2, band interpolation and Boltzmann transport, 5 runs (28 atoms): from 4 s (22 bands, 64 irreducible k-points) to 54 s (22 bands, 2,835 irreducible k-points) on 4 vCPUs (AMD EPYC), summing to 80 s.", "BoltzTraP2, band interpolation and Boltzmann transport (28 atoms, 22 bands, 8,227 irreducible k-points): 3.2 min on 32 vCPUs (AMD EPYC).", "Together these used 26 vCPU-hours."]}}